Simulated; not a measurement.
{"fragment": "Ru(CH3NC(CH2)NCH3)(Me-amd)", "formula": "RuC8H17N4", "abbreviations": {"Me-amd": "N,N'-dimethylacetamidinate, C4H9N2"}, "face": "Ru(10-11)", "about": "Part of a network of reactions for the thermal atomic layer deposition of Ru on itself. The slab was cut from the crystal at rev-vdW-DF2's lattice (a = 2.711, c = 4.276 Å), and is 6.5 Å thick, with its lowest 50% of atoms held. In rev-vdW-DF2 its surface energy is 10% above that of the lowest face that was tried, (0001). In rev-vdW-DF2's tests of this slab with Cl, CO and an adatom, a finer k-mesh than the energies' moved an energy of adsorption by up to 0.02 eV (1.0%), a wider cell (where the site was the same) by 0.008 eV (0.4%), and more held layers by 0.09 eV (4.8%), where the percentages are of those energies' mean size.", "method": "Plane-wave PAW DFT. rev-vdW-DF2 made the structures and vibrations, from starts that learned potentials proposed, and r²SCAN+rVV10, optB88-vdW and RPBE are single points on those structures. optB88-vdW is close kin to rev-vdW-DF2, so their agreement shows little, and RPBE has no dispersion, so it binds large fragments too weakly. A star marks what is adsorbed. Each fragment is alone in its cell on a clean face, where a film that grows is crowded and rough. Energies are electronic, with no zero-point energy unless they say so. The slab is Ru96, with its lowest 48 atoms held, in a cell of 1.59 nm² by 22.5 Å, with a dipole correction. Its k-mesh is 2×2 shifted for structures and 2×2 shifted for energies, which are extrapolated from a Gaussian smearing of 0.2 eV. Each energy had a search for lower electronic states. rev-vdW-DF2's also tested for a magnet, and the other methods have spin only where it found one. Free molecules and solids were relaxed in rev-vdW-DF2 too, in cells and meshes of their own, and each method has one cutoff for them and the slab. Atoms count as bonded within 1.22 times the sum of their covalent radii plus 0.1 Å, and hollows of different stacking aren't told apart. Wavenumbers are with the slab held still, so by the reduced mass the stretch of a bond to one of its atoms is too low, by up to about half where that atom is much the lighter.", "search": "The learned potential PET-MAD relaxed 112 starts, which were made by docking it at random sites. It then tried 96 changes to the lowest. Another learned potential relaxed 144 more starts. DFT relaxed 2 of the proposed structures.", "known_errors": ["Against 9 binding energies of H, O and small molecules on Ru, Rh and Ir, derived from measurements, the mean absolute error was 0.33 eV (29% of the mean size) in rev-vdW-DF2, 0.49 (43%) in r²SCAN+rVV10, 0.33 (29%) in optB88-vdW and 0.29 (25%) in RPBE. In rev-vdW-DF2, all of them were too strong. RPBE's error is mostly that of NH₃ and two alkanes, which it binds too weakly or not at all. In rev-vdW-DF2, 7 differences between them of over 0.2 eV (0.61 on average) were 25% off, and 100% had the right sign. So rev-vdW-DF2 missed our pass mark (0.2 eV and 25%, with differences under 50% off and 85% right in sign). Trends between faces are barely tested. No measured case had a halogen, a precursor or a large ligand, or was on Mo or a compound.", "In all 26 whole reactions that were checked against tabulated enthalpies (of metal halides, carbonyls and RuO₄), all four methods put the way from the gaseous precursor to the film too far uphill, by a mean 1.6 to 1.9 eV a molecule (47% to 57% of the mean size). Their spread doesn't show this error, and how it's shared among the steps is unknown.", "A random 75 early fragments were searched again, about three times as hard and from another seed. In rev-vdW-DF2 that found a state over 0.1 eV lower (3% of a mean formation energy) in 6 of them, by at most 0.8 eV. The larger ones among them had had about 50 to 65 starts on PET-MAD, where later ones have 112."], "first_starts_that_became_something_else_on_PET-MAD": {"Ru(CH3NC(CH)NCH3)(Me-amd)* + H*": 1}, "formation_energy_eV": {"reaction": "Ru(solid) + 8 CH4(g) + 4 NH3(g) → Ru(CH3NC(CH2)NCH3)(Me-amd)* + 13.5 H2(g)", "rev-vdW-DF2": 5.33, "r²SCAN+rVV10": 6.06, "optB88-vdW": 5.27, "RPBE": 10.53, "range": "5.26 eV, 77% of their mean size (0.79 eV without RPBE)", "signs": "agree"}, "in_rev-vdW-DF2": {"bonded": "Ru to 4 Ru; C to 1 Ru (×3); N to 1 Ru (×4)", "bonds_to_the_slab_Å": {"Ru1–Ru(s)": [2.58, 2.58, 2.85, 2.85], "C2–Ru(s)": [2.22], "C5–Ru(s)": [2.2], "N6–Ru(s)": [2.11], "N11–Ru(s)": [2.11], "N20–Ru(s)": [2.04], "C21–Ru(s)": [2.21], "N26–Ru(s)": [2.04]}, "own_bonds_Å": {"C2–C5": 1.41, "Ru1–N6": 2.08, "C5–N6": 1.44, "N6–C7": 1.46, "Ru1–N11": 2.08, "C5–N11": 1.44, "N11–C12": 1.46, "Ru1–N20": 2.07, "C16–N20": 1.46, "N20–C21": 1.48, "C21–C22": 1.51, "Ru1–N26": 2.07, "C21–N26": 1.48, "N26–C27": 1.46}, "bader_charge_e": -0.8, "bader_charges_e": {"Ru1": 0.7, "C2": -0.13, "C5": 0.51, "N6": -1.0, "C7": 0.32, "N11": -1.0, "C12": 0.32, "C16": 0.32, "N20": -0.96, "C21": 0.42, "C22": 0.01, "N26": -0.96, "C27": 0.32}, "work_function_eV": {"clean": 5.2, "with_it": 3.86}, "d_band_centre_of_the_bonded_atoms_when_clean_eV": -1.38, "largest_move_of_a_slab_atom_Å": 0.16, "wavenumbers_cm-1": "96 98 103 114 143 149 157 180 188 204 226 227 241 250 265 268 274 304 310 318 321 326 339 364 368 414 418 459 528 540 556 563 610 634 655 730 774 804 827 860 1005 1010 1016 1068 1074 1077 1078 1080 1114 1119 1121 1124 1129 1132 1191 1212 1323 1338 1376 1380 1382 1384 1404 1405 1408 1409 1410 1415 1420 1421 1430 1440 1447 2842 2844 2886 2892 2896 2924 2926 2950 2951 2994 3008 3009 3018 3021 3024 3044 3122", "poses_and_their_eV_above_it_on_the_structures_mesh": [["Ru to 4 Ru; C to 1 Ru (×3); N to 1 Ru (×4)", 0.0], ["Ru to 4 Ru; C to 1 Ru (×3); N to 1 Ru (×4)", 0.07]], "structure_Å": "Ru1 0.00 0.00 1.81; C2 3.06 -2.55 2.33; H3 4.00 -2.14 2.70; H4 2.83 -3.55 2.70; C5 2.01 -1.68 1.98; N6 2.07 -0.24 1.89; C7 2.99 0.44 2.79; H8 4.04 0.17 2.58; H9 2.76 0.18 3.84; H10 2.90 1.53 2.64; N11 0.61 -1.99 1.89; C12 0.10 -3.02 2.80; H13 -0.98 -3.12 2.64; H14 0.56 -4.00 2.59; H15 0.31 -2.74 3.85; C16 -2.93 -0.43 2.94; H17 -3.99 -0.19 2.73; H18 -2.69 -0.13 3.98; H19 -2.80 -1.51 2.84; N20 -2.05 0.24 1.98; C21 -2.07 1.72 1.90; C22 -2.95 2.46 2.89; H23 -2.68 2.23 3.94; H24 -4.00 2.18 2.73; H25 -2.87 3.54 2.73; N26 -0.61 1.97 1.98; C27 -0.11 2.96 2.94; H28 0.98 3.03 2.84; H29 -0.53 3.95 2.74; H30 -0.36 2.66 3.98; Ru(s) 0.25 -2.03 -0.18; Ru(s) 2.04 0.12 -0.18; Ru(s) 0.03 1.90 0.05; Ru(s) -1.86 -0.37 0.05; Ru(s) 2.92 -2.43 0.12; Ru(s) -2.59 2.16 -0.20"}, "run_times": ["a search for a fragment's poses with the learned potential PET-MAD (126 atoms): 1,437 s on 16 vCPUs (Intel Xeon).", "relaxations with a learned potential, and not DFT (126 atoms): 39 s on one shared H100.", "rev-vdW-DF2 relaxation of a slab, 3 runs (96 to 126 atoms): 107 to 1,043 s each on 16 vCPUs (AMD EPYC, Intel Xeon).", "rev-vdW-DF2 single point on a slab, with a search for lower electronic states, 3 runs (96 to 126 atoms): 80 to 923 s each on 16 vCPUs (AMD EPYC, Intel Xeon).", "r²SCAN+rVV10 single point on a slab, with a search for lower electronic states, 2 runs (96 to 126 atoms): 280 to 357 s each on 16 vCPUs (AMD EPYC, Intel Xeon).", "optB88-vdW single point on a slab, with a search for lower electronic states, 2 runs (96 to 126 atoms): 49 to 85 s each on 16 vCPUs (AMD EPYC).", "RPBE single point on a slab, with a search for lower electronic states, 2 runs (96 to 126 atoms): 45 to 49 s each on 16 vCPUs (AMD EPYC).", "rev-vdW-DF2 force constants of an adsorbate by finite differences in the DFT code, 5 runs (126 atoms): 1,178 to 2,042 s each on 16 vCPUs (AMD EPYC, Intel Xeon)."]}